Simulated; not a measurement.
{"material": "AlN with Y on 8.33% of the cation sites, stress-free", "series": ["AlN with 4 X on cation sites, in a cell of 48 formula units, stress-free: the element X changes", "AlN with n Y on cation sites, in a cell of 48 formula units, stress-free: the number n changes", "Wurtzites with 4 Y on cation sites, in a cell of 48 formula units, stress-free: the host changes", "AlN with 4 Y on cation sites, in a cell of 48 formula units, stress-free: the dopants' arrangement changes"], "method": "Plane-wave PAW DFT in our DFT code, with static nuclei, in a neutral periodic cell of 48 formula units, Al44Y4N48. Structures were searched with the learned potential PET-MAD, which also proposed the steps, and relaxed on r²SCAN+rVV10's forces at the k-point (¼, ¼, ¼). Values in r²SCAN, PBEsol and LDA are each relaxed again in that functional, on its own lattice, and HSE06's are single points on the r²SCAN+rVV10 structures. Energies, gaps and charges are taken on four k-points that include Γ, after a search for lower electronic states, which also tries spin in the main method, and in the others if the gap is narrow. A gap is between the last filled and the first empty level there, a defect's included. The smooth cutoff is centred at 570 eV, or 510 eV in HSE06. The cell's size and c/a are free, and it keeps its hexagonal shape. The cations are in one fixed quasi-random arrangement. Coordinations are Hoppe's effective ones, with their weighted bond lengths. The dopants' and vacancies' sites aren't searched again in the reversed state, so it can differ in energy. Uniform reversal is a climbing elastic band on which the columns of atoms along c are held in step. The atoms are otherwise free. A barrier is its top over the starting state. That top wasn't tested for a second unstable direction, so a lower way may lie beside it. The polarisation is half the charge that a reversal moves along c, by Berry phases. Those phases, and the images' and the reversed state's energies, are at (¼, ¼, ¼). The steepest slope is the field along c at which the band's own path would run downhill throughout. Nothing is relaxed in a field, so it only estimates the intrinsic coercive field. Real films switch by nuclei and moving walls, at lower fields. The free path holds no atoms, and its barrier depends on the cell's size. It was searched with PET-MAD, on which its way between the saddles rests. The other methods have only the saddle that is highest in the main one.", "known_errors": ["The checks against measurements give mean differences, for r²SCAN+rVV10 unless another method is named. Our marks were set beforehand. A value's is in brackets, and changes between compositions or stresses have to be within 50% of their size, with 80% going the right way.", "The polarisation, against the remanent one of AlScN, AlBN, AlYN, AlGdN, GaScN and ZnMgO films: 7% off on 15 values (mark 10%); the changes are 37% off; 6 of 6 go the right way. This met our marks.", "The steepest slope of a uniform reversal's energy against its polarisation, in stress-free cells, against alloy films' coercive fields: 4.0 times as large on 9 values (mark 50%). This missed our marks. In clamped AlScN it's 6 times. Films switch by nuclei and moving walls.", "That slope's relative changes, against those of coercive fields: the changes are 39% off; 12 of 14 go the right way. This met our marks.", "Barriers have no measured values. Other dopants weren't checked, nor the effects of vacancies.", "VASP's r²SCAN+rVV10 differs by 1% on 6 barriers (of 228 meV per formula unit on average).", "In undoped crystals, on 24 barriers (of 409 meV per formula unit on average), the differences from the RPA are 3% for r²SCAN+rVV10, 4% for r²SCAN, 8% for PBEsol, 4% for LDA and 2% for HSE06.", "The free path is searched twice, the second time harder, and the lower sound one is kept. ", "Our DFT code warns that the Berry phases' mesh is coarse, but 2×2×4 k-points changed 7 polarisations by 0.2% at most.", "Another quasi-random arrangement of the dopants changed 12 uniform barriers by 4% on average, and 19 meV per formula unit at most."], "starting_state": {"r²SCAN+rVV10": {"a_A": 3.166, "c_A": 5.02, "c_over_a": 1.586, "mean_u": 0.3845, "least_and_most_buckling_of_a_column_A": [0.41, 0.64], "volume_per_cation_site_A3": 21.79, "by_element": {"Al": {"coordination": 4.0, "bond_A": 1.899, "bader_charge_e": 2.5}, "Y": {"coordination": 4.1, "bond_A": 2.191, "bader_charge_e": 1.98}, "N": {"coordination": 3.8, "bond_A": 1.906, "bader_charge_e": -2.45}}}, "gap_eV": {"r²SCAN+rVV10": 4.18, "HSE06": 4.96}}, "uniform_reversal": {"by the layered hexagonal structure": {"motion": "Each buckled layer flattens, and buckles the other way.", "barrier_meV_per_formula_unit": {"r²SCAN+rVV10": 217.4, "r²SCAN": 226.4, "PBEsol": 178.6, "LDA": 178.2, "HSE06": 212.7}, "polarisation_uC_per_cm2": {"r²SCAN+rVV10": 126.9, "r²SCAN": 126.7, "PBEsol": 125.7, "LDA": 127.7}, "steepest_slope_as_a_field_there_and_back_MV_per_cm": {"r²SCAN+rVV10": [28.8, 28.7], "r²SCAN": [29.4, 29.3], "PBEsol": [24.4, 24.3], "LDA": [25.0, 24.9]}, "reversed_state's_energy_meV_per_formula_unit": {"r²SCAN+rVV10": 0.6, "r²SCAN": 0.6, "PBEsol": 0.4, "LDA": 0.5}, "r²SCAN+rVV10": {"anions'_mean_travel_against_the_cations_A": 1.159, "effective_charge_of_an_anion_over_that_travel_e": -2.98, "images": {"charge_switched_uC_per_cm2": [0.0, 8.0, 18.6, 34.6, 64.6, 106.0, 127.7, 166.9, 197.1, 219.4, 235.2, 245.8, 253.8], "energy_meV_per_formula_unit": [0.0, 15.2, 54.9, 114.8, 190.2, 217.3, 216.4, 212.6, 175.4, 114.5, 55.5, 15.8, 0.6], "largest_force_left_eV_per_A": 0.05}}, "top": {"r²SCAN+rVV10": {"a_A": 3.339, "c_A": 4.281, "c_over_a": 1.282, "mean_u": 0.4823, "least_and_most_buckling_of_a_column_A": [0.05, 0.09], "volume_per_cation_site_A3": 20.66, "by_element": {"Al": {"coordination": 4.4, "bond_A": 1.946, "bader_charge_e": 2.52}, "Y": {"coordination": 4.9, "bond_A": 2.204, "bader_charge_e": 1.96}, "N": {"coordination": 4.3, "bond_A": 1.955, "bader_charge_e": -2.47}}}, "gap_eV": {"r²SCAN+rVV10": 3.32, "HSE06": 4.06}}}}, "lowest_free_path_found": {"search": "PET-MAD relaxed 10 paths, towards 1 reversed state. The one that was kept, by its r²SCAN+rVV10 top, began as the route by the layered hexagonal structure, taken by single columns. It has 22 high summits in PET-MAD, of which r²SCAN+rVV10 refined 1.", "barrier_meV_per_formula_unit": {"r²SCAN+rVV10": 74.6, "r²SCAN": 71.0, "PBEsol": 73.4, "LDA": 76.5, "HSE06": 71.4}, "r²SCAN+rVV10": {"barrier_eV_per_cell": 3.58, "barrier_over_the_lowest_uniform_one": 0.34, "columns_at_the_top": {"under a fifth of the way": 10, "on their way": 1, "over four fifths of the way": 13}}, "top": {"r²SCAN+rVV10": {"a_A": 3.173, "c_A": 5.094, "c_over_a": 1.606, "mean_u": 0.5142, "least_and_most_buckling_of_a_column_A": [-0.66, 0.67], "volume_per_cation_site_A3": 22.2, "by_element": {"Al": {"coordination": 3.9, "bond_A": 1.893, "bader_charge_e": 2.5}, "Y": {"coordination": 4.1, "bond_A": 2.201, "bader_charge_e": 1.99}, "N": {"coordination": 3.8, "bond_A": 1.9, "bader_charge_e": -2.45}}}, "gap_eV": {"r²SCAN+rVV10": 3.9, "HSE06": 4.6}}}, "changes": {"from": "AlN, stress-free", "the barrier to uniform reversal by the layered hexagonal structure, in meV per formula unit": {"r²SCAN+rVV10": -8.8, "r²SCAN": -8.4, "PBEsol": -15.9, "LDA": -15.9, "HSE06": -10.9, "methods_agree_on_the_sign": "yes"}, "the barrier on the lowest free path found, in meV per formula unit": {"r²SCAN+rVV10": -20.4, "r²SCAN": -20.4, "PBEsol": -19.1, "LDA": -19.5, "HSE06": -20.6, "methods_agree_on_the_sign": "yes"}, "the polarisation that reverses by the layered hexagonal structure, in μC/cm²": {"r²SCAN+rVV10": -8.1, "r²SCAN": -8.0, "PBEsol": -8.1, "LDA": -8.3, "methods_agree_on_the_sign": "yes"}}, "r²SCAN+rVV10_structure_at_the_top_by_the_layered_hexagonal_structure": {"cell_A": [[10.017, 0.0, 0.0], [0.0, 11.566, 0.0], [0.0, 0.0, 8.562]], "fractional_positions": {"Al": "0.9974 0.0035 0.9743; 0.1633 0.2502 0.9748; 0.0012 0.1666 0.2254; 0.1583 0.4152 0.2150; 0.9941 0.0014 0.4773; 0.1612 0.2522 0.4762; 0.9997 0.1672 0.7258; 0.1585 0.4173 0.7355; 0.9966 0.5008 0.9755; 0.1609 0.7506 0.9742; 0.0030 0.6664 0.2252; 0.1577 0.9154 0.2154; 0.9935 0.4985 0.4760; 0.1586 0.7533 0.4777; 0.0002 0.6645 0.7264; 0.1590 0.9165 0.7361; 0.3306 0.0000 0.9765; 0.5029 0.2417 0.9846; 0.3291 0.1704 0.2166; 0.5073 0.4085 0.2208; 0.5059 0.2431 0.4664; 0.3305 0.1655 0.7350; 0.3276 0.5039 0.9794; 0.4975 0.7537 0.9656; 0.3276 0.6775 0.2153; 0.5018 0.9205 0.2157; 0.5019 0.7549 0.4873; 0.3263 0.6753 0.7352; 0.5043 0.9195 0.7354; 0.6711 0.9992 0.9745; 0.8350 0.2476 0.9762; 0.6718 0.1621 0.2235; 0.8377 0.4096 0.2236; 0.6744 0.9980 0.4767; 0.8342 0.2476 0.4747; 0.6709 0.1598 0.7273; 0.8400 0.4130 0.7278; 0.6751 0.4964 0.9744; 0.8399 0.7534 0.9694; 0.8387 0.9204 0.2237; 0.6775 0.4956 0.4780; 0.8397 0.7537 0.4832; 0.6732 0.6687 0.7280; 0.8363 0.9178 0.7279", "Y": "0.3304 0.9984 0.4730; 0.5015 0.4104 0.7284; 0.3284 0.5047 0.4674; 0.6672 0.6689 0.2242", "N": "0.9985 0.0053 0.2123; 0.1629 0.2502 0.2108; 0.0004 0.1650 0.4699; 0.1439 0.4095 0.4603; 0.9991 0.0026 0.7208; 0.1665 0.2518 0.7219; 0.9993 0.1675 0.9631; 0.1614 0.4163 0.9724; 0.9954 0.5020 0.2131; 0.1617 0.7503 0.2114; 0.9998 0.6627 0.4706; 0.1414 0.9098 0.4616; 0.9985 0.4993 0.7199; 0.1609 0.7538 0.7220; 0.9991 0.6648 0.9629; 0.1608 0.9168 0.9713; 0.3301 0.0016 0.2029; 0.5024 0.2409 0.2151; 0.3303 0.1872 0.4620; 0.5209 0.4066 0.4521; 0.3281 0.9978 0.7345; 0.5020 0.2239 0.7152; 0.3312 0.1689 0.9704; 0.5010 0.4122 0.9832; 0.3310 0.5040 0.2030; 0.4823 0.7623 0.2076; 0.3311 0.6934 0.4666; 0.5220 0.9116 0.4664; 0.3128 0.5111 0.7324; 0.4988 0.7521 0.7261; 0.3297 0.6722 0.9665; 0.5025 0.9209 0.9652; 0.6707 0.9976 0.2118; 0.8367 0.2459 0.2176; 0.6715 0.1613 0.4631; 0.8361 0.4122 0.4665; 0.6717 0.9973 0.7212; 0.8325 0.2479 0.7153; 0.6710 0.1647 0.9694; 0.8377 0.4112 0.9663; 0.6738 0.4821 0.2106; 0.8548 0.7612 0.2157; 0.6681 0.6658 0.4847; 0.8351 0.9176 0.4686; 0.6879 0.5053 0.7211; 0.8390 0.7537 0.7176; 0.6700 0.6681 0.9538; 0.8357 0.9175 0.9648"}}, "run_times": ["one route's r²SCAN+rVV10 relaxations and elastic bands in our DFT code, with starts and steps from PET-MAD (96 atoms): 825 s on 4 vCPUs (AMD EPYC).", "a search for paths with PET-MAD, and its r²SCAN+rVV10 saddles in our DFT code, 2 runs (96 atoms): 2,261 to 4,524 s each on 16 vCPUs (AMD EPYC).", "r²SCAN+rVV10 single points in our DFT code, with a search for lower electronic states and Bader charges (96 atoms): 407 s on 16 vCPUs (AMD EPYC).", "the phases, bands and saddle relaxed again in r²SCAN, in our DFT code, with steps from PET-MAD (96 atoms): 380 s on 8 vCPUs (AMD EPYC).", "r²SCAN single points in our DFT code, with a search for lower electronic states (96 atoms): 139 s on 16 vCPUs (AMD EPYC).", "the phases, bands and saddle relaxed again in PBEsol, in our DFT code, with steps from PET-MAD (96 atoms): 429 s on 8 vCPUs (AMD EPYC).", "PBEsol single points in our DFT code, with a search for lower electronic states (96 atoms): 60 s on 16 vCPUs (AMD EPYC).", "the phases, bands and saddle relaxed again in LDA, in our DFT code, with steps from PET-MAD (96 atoms): 385 s on 8 vCPUs (AMD EPYC).", "LDA single points in our DFT code, with a search for lower electronic states (96 atoms): 47 s on 16 vCPUs (AMD EPYC).", "HSE06 single points in our DFT code, with a search for lower electronic states (96 atoms): 42 s on one H200.", "r²SCAN+rVV10 single points in our DFT code, with a search for lower electronic states and Berry phases (96 atoms): 268 s on 8 vCPUs (AMD EPYC).", "r²SCAN single points in our DFT code, with a search for lower electronic states and Berry phases (96 atoms): 254 s on 16 vCPUs (AMD EPYC).", "PBEsol single points in our DFT code, with a search for lower electronic states and Berry phases (96 atoms): 66 s on 16 vCPUs (AMD EPYC).", "LDA single points in our DFT code, with a search for lower electronic states and Berry phases (96 atoms): 68 s on 16 vCPUs (AMD EPYC)."]}